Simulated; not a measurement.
{"formula": "Ag3GeSe2S2", "space_group": "C2", "property": "lattice thermal conductivity", "of": {"temperature_K": 600}, "method": {"name": "the phonons' Boltzmann equation with three-phonon, four-phonon and isotope scattering but none by electrons, and wave-like tunnelling between branches, on forces from r²SCAN", "program": "The DFT code, phono3py 4.13 and FourPhonon 1.3, with our own scripts for the force constants", "known_error": "In our tests near 300 K, some in PBEsol, crystals that were too anharmonic for this method or had imaginary modes came out at 0.3 to 4 times the measured value."}, "notes": ["Se and S are ordered here on sites with like surroundings, over which a real sample may mix them at random. The conductivity is the ordered model's. Scattering by disorder is left out, so the disordered alloy's may be several times lower, above all where it mixes unlike masses.", "In r²SCAN the crystal has no gap, or one of under 0.1 eV. Heat that electrons carry, which is most of a good metal's, is left out, and so is their scattering of phonons. In our test, InAs, InSb and black phosphorus, whose calculated gaps are under 0.1 eV, came within 13% of their measured conductivities. Cu, TiC and θ-TaN came within 15% of the lattice's part in published calculations that have that scattering, but W was 4 times as high. Al was about 2 to 3.5 times as high as published even without it. TiN, HfN, TaC and NbC, which were checked for their high values, were 4 to 9 times as high as published lattice parts.", "An element's sites are numbered in the order in which the structure lists them.", "The supercells' electrons are smeared by 0.2 eV, which weakens any anomaly that comes from the Fermi surface.", "Wavevectors q are in the reciprocal axes of the conventional cell."], "caution": "Some of these results are doubtful; see the notes after them.", "structure": {"cell": {"a": 12.798, "b": 5.774, "c": 5.809, "beta": 116.85}, "sites": [["Ag", "2a", 0, 0, 0], ["Ag", "4c", 0.2494, 0.0049, 0.7186], ["Ge", "2b", 0, 0.5158, 0.5], ["Se", "4c", 0.1225, 0.2771, 0.8528], ["S", "4c", 0.1118, 0.7356, 0.3826]], "relaxed_in": "r²SCAN", "starting_structure": "a calculated one from the Open Quantum Materials Database"}, "values": {"conductivity_W_per_m_K": null}, "ground_state": {"method": "r²SCAN", "program": "dft", "energy_above_hull_meV_per_atom": 41, "magnetic_order": "none"}, "notes_on_the_results": {"notes": ["The conductivity isn't settled, since in displacements as large as thermal motion's at 600 K the cubic forces are 37.0% of the harmonic ones, and we trust force constants of the lattice at rest only up to 30%. The fitted force constants give no imaginary phonon.", "Its phonons' widths are on average 15.4% of their frequencies, counting none as over 100%, where we trust this perturbation theory only up to 8%. Without four-phonon scattering, whose calculated rates are unsure once they are so high, the mean width would be 7.8%. The solution itself came to 0.42 W/(m K), as a mean over directions. That and the figures below may be far off, and count as no values. In our tests, crystals that were too anharmonic mostly came out at 0.4 to 0.9 times their measured conductivities, but CuI at 4 times. The force constants were fitted to the forces in 178 randomly displaced supercells, without the long-range forces of Born charges, which need a gap.", "By direction, the solution came to 0.45 W/(m K) along a, 0.39 along b and 0.43 along c, and its principal values are 0.39, 0.41 and 0.45. The lowest lies along b.", "The heat capacity is 1.71 MJ/(m³ K). In displacements as large as classical thermal motion's, the cubic forces are 37% of the harmonic ones. The strongest bonds set that figure, which says little of a loosely held atom. Over all the modes, most of which carry little heat, the phonons' widths are on average 15.4% of their frequencies, and would be 7.8% without four-phonon scattering. Four-phonon collisions make 40% of the scattering of those that carry the heat.", "Half of the heat is carried by phonons below 21 cm⁻¹, and nine tenths below 59, in a spectrum that reaches 354 and whose widest gap runs from 257 to 340. Half is carried by free paths of over 11 nm, in modes that hold 0.37% of the heat capacity. Half is carried by phonons that are faster than 1.5 km/s, and half by those that live longer than 6.9 ps. These medians follow whichever modes still carry the heat, so more scattering can raise them.", "By frequency, in steps of 10 cm⁻¹ from zero, the shares of the heat are 15, 34, 23, 6, 8, 5, 3 and 2%, with 5% above 80. By branch, counted from the lowest at each wavevector, the first 6 carry 33, 28, 14, 2, 7 and 3%, and the other 18 together 12%.", "These are the 8 modes with the largest shares of the heat on this mesh of 1,210 wavevectors, each with its number of equivalent wavevectors, its frequency, speed and lifetime, and their joint share: branch 1 at q = (0, 0, 1/11), ×2, 8 cm⁻¹, 1.6 km/s, 52 ps, 3.8%; branch 3 at q = (0, 1/11, 0), ×2, 18 cm⁻¹, 3.4 km/s, 11 ps, 3.3%; branch 3 at q = (1/5, 0, 0), ×2, 21 cm⁻¹, 3.4 km/s, 9.9 ps, 3.1%; branch 1 at q = (1/5, 0, −1/11), ×2, 8 cm⁻¹, 1.5 km/s, 39 ps, 2.5%; branch 2 at q = (0, 1/11, 0), ×2, 11 cm⁻¹, 1.8 km/s, 28 ps, 2.5%; branch 2 at q = (1/5, 0, 0), ×2, 10 cm⁻¹, 1.7 km/s, 31 ps, 2.4%; branch 2 at q = (0, 0, 1/11), ×2, 11 cm⁻¹, 1.8 km/s, 25 ps, 2.2%; branch 1 at q = (0, 1/11, 1/11), ×4, 9 cm⁻¹, 1.3 km/s, 27 ps, 2.2%. The modes nearest Γ also stand for the longer waves that the mesh misses, so their shares, and those of the lowest frequencies, depend on the mesh. The four-phonon rates are sampled at random, so the lifetime and share of a mode that is scattered mostly that way can be far off.", "It would be 46% higher without four-phonon scattering, the same with one isotope of each element, and the same by relaxation times, which treat every collision as resisting the flow. Tunnelling between modes gives 43% of it, or 0.18 W/(m K), which is left out of the shares of the heat above. Our own correction for the longest sound waves, which phono3py's mesh samples poorly, gives 10% of the conductivity. In grains of 100 nm, whose walls scatter every phonon, it is 0.38 W/(m K), or 90% as much. That includes 0.18 W/(m K) of tunnelling, which was calculated again with the walls' scattering added to the modes' widths. Of the heat in those grains, tunnelling aside, half is carried below 22 cm⁻¹ and nine tenths below 64, and the lowest three branches carry 70%. With tunnelling, the conductivity within such a grain is 0.41 W/(m K) along a, 0.36 along b and 0.38 along c. Tunnelling isn't calculated again for the mean values without four-phonon scattering and with one isotope of each element, but is held at 0.18 W/(m K).", "By the fitted force constants, the lowest optical mode at Γ is 32 cm⁻¹, with 77% of its kinetic energy on Ag (39% on Ag2 and 38% on Ag1) and 15% on Se; and the lowest mode of the waves that double the cell, at q = (1, 0, 1/2), is 21 cm⁻¹, with 74% of its kinetic energy on Ag (49% on Ag2 and 26% on Ag1) and 19% on Se. Under 40 cm⁻¹ the fit can be off by tens of cm⁻¹, and can hide a weak instability. A mode can be low because its atoms are heavy, so these shares needn't show which atom is held most loosely.", "At 600 K its phonons are strongly damped. Heat then also shifts their frequencies, which is left out, and can change the value by a third or more.", "A separate calculation of its harmonic spectrum, by frozen waves, found no imaginary mode at its own wavevectors."]}, "run_times": {"this_property": ["Drawing of randomly displaced supercells: 1 s on 4 vCPUs (Intel Xeon).", "r²SCAN single point, 182 runs: from 11 s (24 atoms, 32 k-points) to 54 s (40 atoms, 60 k-points) on 16 vCPUs, summing to 67 min.", "phono3py and FourPhonon, phonon Boltzmann transport with three-phonon scattering and randomly sampled four-phonon processes, after a fit of force constants to given forces (8 atoms, 1,210 three-phonon q-points): 4.7 min on 16 vCPUs (Intel Xeon).", "Together these used 19 vCPU-hours."]}}